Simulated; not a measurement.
{"formula": "Cu2Au2Zn", "space_group": "C2/m", "property": "relaxed structure and formation energy", "method": {"name": "r²SCAN", "program": "our DFT code", "known_error": "On alloys and other crystals with few anions or none in our tests, it missed measured formation enthalpies by 0.05 eV per atom and volumes by 1.5% on average. Its competing phases and elements may have used any of our builds. Put on one zero, their energies agreed within 0.13 meV per atom in nine of ten, but about one magnetic run in fifty ended in another state."}, "notes": ["A learned potential took the relaxation's first steps, and DFT finished it. No distortion of lower symmetry was looked for, except any that an order of spins or orbitals brings, so the crystal may be unstable against one.", "The values with spin–orbit coupling rest on a further run, with no atom moved. All the others leave it out. In our tests on six compounds, our DFT code and VASP differed by 0.01 eV per atom on average in the coupling's effect on the formation energy.", "The hull is built from a list of measured and predicted phases of these elements, in the same method. Most of those were relaxed by a learned potential and then loosely by DFT, which in a few left the potential's cell as it was.", "In our tests the cohesive energies of 22 transition metals missed by 0.4 eV per atom on average, and a compound carries its elements' errors in proportion.", "The states at the Fermi level are averaged over about 0.1 eV.", "The formation energy is relative to fcc Cu, fcc Au and hcp Zn.", "Our list of phases has no other structure of this formula, so none was compared."], "values": {"formation_energy_eV_per_atom": -0.11, "energy_above_hull_meV_per_atom": 14, "cohesive_energy_eV_per_atom": 3.33, "band_gap_eV": 0.0, "states_at_fermi_level_per_eV_per_atom": 0.29, "unenhanced_sommerfeld_coefficient_mJ_per_K2_per_mol_of_atoms": 0.67, "density_g_per_cm3": 13.51, "volume_Å3_per_atom": 14.42, "magnetic_order": "none", "formation_energy_with_spin_orbit_eV_per_atom": -0.122, "band_gap_with_spin_orbit_eV": 0.0, "states_at_fermi_level_with_spin_orbit_per_eV_per_atom": 0.29, "dimensions_of_bonding": 3, "is_polar": false, "nearest_neighbours_Å": {"Au–Zn": 2.64, "Cu–Au": 2.65}, "neighbours": {"Cu": "6 Au at 2.65 to 2.78 Å, 3 Cu (1 at 2.66 and 2 at 2.67 Å) and 3 Zn (1 at 2.69 and 2 at 2.82 Å) [cuboctahedron]", "Au": "3 Zn (2 at 2.64 and 1 at 2.81 Å), 6 Cu at 2.65 to 2.78 Å and 3 Au (1 at 2.80 and 2 at 2.85 Å) [cuboctahedron]", "Zn": "6 Au (4 at 2.64 and 2 at 2.81 Å) and 6 Cu (2 at 2.69 and 4 at 2.82 Å) [cuboctahedron]"}, "shortest_distances_of_other_pairs_Å": {"Zn–Zn": 3.88}, "lowest_mixture_of_other_formulas": [{"formula": "CuAu2Zn", "space_group": "Fm-3m", "share_of_atoms": 0.6, "formation_energy_eV_per_atom": -0.153, "structure_is_from": "the Materials Project"}, {"formula": "Cu3Au", "space_group": "Pm-3m", "share_of_atoms": 0.2, "formation_energy_eV_per_atom": -0.041, "structure_is_from": "the Materials Project"}, {"formula": "Cu2AuZn", "space_group": "P4/mmm", "share_of_atoms": 0.2, "formation_energy_eV_per_atom": -0.124, "structure_is_from": "Alexandria"}], "energy_above_that_mixture_meV_per_atom": 14}, "structure": {"cell": {"a": 8.449, "b": 3.876, "c": 5.981, "beta": 132.59}, "sites": [["Cu", "4i", 0.1922, 0, 0.5863], ["Au", "4i", 0.4119, 0, 0.2006], ["Zn", "2a", 0, 0, 0]], "relaxed_in": "r²SCAN", "before_relaxation": {"source": "a calculated one from the Alexandria database", "space_group": "C2/m", "cell": {"a": 8.522, "b": 4, "c": 6.033, "beta": 133.08}, "sites": [["Cu", "4i", 0.1895, 0, 0.5834], ["Au", "4i", 0.4119, 0, 0.1989], ["Zn", "2a", 0, 0, 0]]}}, "notes_on_the_results": {"notes": ["No lower state came from starting with parallel spins."]}, "run_times": {"relaxation_and_ground_state": ["The learned potential PET-MAD, first guess at the structure, which DFT may not use (5 atoms): 14 s on 4 vCPUs (AMD EPYC).", "Our DFT code, r²SCAN single point, 5 runs (5 atoms): from 9 s (486 k-points, light settings) to 22 s (1,296 k-points) on 4 vCPUs (AMD EPYC), summing to 73 s.", "Our DFT code, r²SCAN relaxation, 2 runs (5 atoms): 13 s (576 k-points, 8 steps) and 17 s (1,296 k-points, 6 steps) on 16 vCPUs (AMD EPYC).", "Our DFT code, r²SCAN single point with band energies (5 atoms, 640 k-points, bands at 807 k-points): 9 s on 16 vCPUs (AMD EPYC).", "Our DFT code, r²SCAN single point with density of states (5 atoms, 288 k-points, 2,304-point k-mesh for the density of states): 8 s on 16 vCPUs (AMD EPYC).", "Our DFT code, r²SCAN+SOC single point with density of states (5 atoms, 288 k-points, 2,304-point k-mesh for the density of states): 27 s on 16 vCPUs (AMD EPYC).", "Together these used 26 vCPU-minutes."]}}